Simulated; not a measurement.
{"material": "amorphous Zn₀.₉Hf₀.₁O₁.₁ on GaN", "family": "amorphous insulators on GaN and silicon carbide", "design": {"channel": "GaN", "host": "Zn", "guest": "Hf", "share": 0.1, "nitrogen": 0}, "what": "one periodic stack of amorphous Zn₀.₉Hf₀.₁O₁.₁ and GaN(0001), with two interfaces", "formula": "Ga120Hf7Zn60H18N120O83", "method": "Quenched from the melt with the learned potential PET-MAD, and partly relaxed in r²SCAN with the channel's inner planes held. The barriers use this stack's line-up, HSE06 edges for the channel, and dielectric-dependent PBE0 edges for the vibrating glass. The channel is two mirrored halves, whose backs are capped with hydrogen and face each other across a gap.", "check_against_measurements": {"summary": "Barriers for holes were compared with 18 photoemission values from three groups, mostly of simple oxides on GaN. A change of insulator within one group's values was 0.63 eV off, against 1.03 eV for predicting no change, but among the metal oxides alone it was hardly better than predicting no change. Barriers for electrons failed the same check (1.6 eV off, no better than no change), and oxynitrides, the interface's own dipole and the other properties are unchecked.", "properties": {"barrier for holes": {"bar": "missed, with an error in a change of 0.63 eV, where 0.5 was allowed and predicting no change gives 1.03", "least_change_taken_as_resolved": "0.65 eV"}}, "failed": {"barrier for electrons": "an error in a change of 1.63 eV, against a bar of 0.50 and 1.60 for predicting no change"}}, "known_limit": "Against 12 measured cases on GaN and SiC, ten of this method's conduction edges were within about 0.8 eV, as often high as low. MgO's was about 3 eV too low, and that of an oxide of Al and Ti 1.5 eV too high. So a change in the barrier for electrons between insulators was no better than predicting none.", "caveats": ["By our own rule, a cell is partly crystallised if its cations' strongest Bragg peak is over half a perfect crystal's. Glassy ones have 0.15 to 0.4 of it, and some lie between.", "The hybrid's gaps of these glasses can miss those of real films by about 2 eV either way. Silica's is 9.9 eV against a measured 8.9 (Afanas'ev and Stesmans, 2000), and MgO's barriers on GaN are 2.3 eV for holes and 0.1 for electrons, against a measured 1.2 and 2.8 (Supardan and colleagues, 2019)."], "against_photoemission": "This very pair wasn't compared. In the check's ZnO on GaN, the barrier for holes is 0.71 eV below one group's measured value. This design may miss by another amount.", "quench_ps": 14.1, "partly_crystallised": false, "strongest_bragg_peak_of_the_cations": 0.244, "barriers_ev": {"electrons": -0.495, "holes": 0.72}, "r2scan_gap_at_one_k_point_ev": 2.082, "largest_force_left_ev_angstrom": 0.102, "structure_from_learned_potential": {"lattice_angstrom": [[9.567, 5.524, 0.0], [-9.567, 5.524, 0.0], [0.0, 0.0, 48.949]], "sites_fractional": [["Ga", 0.003, 0.5036, 0.5738], ["Ga", 0.1695, 0.834, 0.5743], ["Ga", 0.0015, 0.002, 0.5717], ["Ga", 0.1703, 0.3369, 0.5734], ["Ga", 0.3378, 0.6716, 0.5721], ["Ga", 0.3359, 0.1686, 0.5749], ["Ga", 0.5036, 0.5009, 0.5732], ["Ga", 0.6686, 0.8334, 0.5723], ["Ga", 0.504, 0.0026, 0.5738], ["Ga", 0.6684, 0.3331, 0.5728], ["Ga", 0.8357, 0.6673, 0.5741], ["Ga", 0.838, 0.1734, 0.572], ["N", 0.1683, 0.6688, 0.5602], ["N", 0.335, 0.0017, 0.5612], ["N", 0.1704, 0.1697, 0.5606], ["N", 0.3372, 0.5025, 0.5602], ["N", 0.5045, 0.8375, 0.5596], ["N", 0.5009, 0.333, 0.5604], ["N", 0.6702, 0.6669, 0.56], ["N", 0.8347, 0.003, 0.5598], ["N", 0.6688, 0.1679, 0.5596], ["N", 0.8356, 0.5017, 0.5606], ["N", 0.0023, 0.8335, 0.5607], ["N", 0.0056, 0.3392, 0.5598], ["Ga", 0.1666, 0.6669, 0.5203], ["Ga", 0.3335, 0.0003, 0.5209], ["Ga", 0.1678, 0.1675, 0.5204], ["Ga", 0.3339, 0.5002, 0.5203], ["Ga", 0.5007, 0.8343, 0.52], ["Ga", 0.4998, 0.333, 0.5205], ["Ga", 0.6672, 0.6664, 0.5202], ["Ga", 0.8333, 0.0004, 0.52], ["Ga", 0.6666, 0.1665, 0.52], ["Ga", 0.8338, 0.5003, 0.5205], ["Ga", 0.0003, 0.8328, 0.5205], ["Ga", 0.0011, 0.3345, 0.5201], ["N", 0.0, 0.5, 0.5071], ["N", 0.1667, 0.8333, 0.5071], ["N", 0.0, 0.0, 0.5071], ["N", 0.1667, 0.3333, 0.5071], ["N", 0.3333, 0.6667, 0.5071], ["N", 0.3333, 0.1667, 0.5071], ["N", 0.5, 0.5, 0.5071], ["N", 0.6667, 0.8333, 0.5071], ["N", 0.5, 0.0, 0.5071], ["N", 0.6667, 0.3333, 0.5071], ["N", 0.8333, 0.6667, 0.5071], ["N", 0.8333, 0.1667, 0.5071], ["Ga", 0.0, 0.5, 0.4671], ["Ga", 0.1667, 0.8333, 0.4671], ["Ga", 0.0, 0.0, 0.4671], ["Ga", 0.1667, 0.3333, 0.4671], ["Ga", 0.3333, 0.6667, 0.4671], ["Ga", 0.3333, 0.1667, 0.4671], ["Ga", 0.5, 0.5, 0.4671], ["Ga", 0.6667, 0.8333, 0.4671], ["Ga", 0.5, 0.0, 0.4671], ["Ga", 0.6667, 0.3333, 0.4671], ["Ga", 0.8333, 0.6667, 0.4671], ["Ga", 0.8333, 0.1667, 0.4671], ["N", 0.1667, 0.6667, 0.454], ["N", 0.3333, 1.0, 0.454], ["N", 0.1667, 0.1667, 0.454], ["N", 0.3333, 0.5, 0.454], ["N", 0.5, 0.8333, 0.454], ["N", 0.5, 0.3333, 0.454], ["N", 0.6667, 0.6667, 0.454], ["N", 0.8333, 1.0, 0.454], ["N", 0.6667, 0.1667, 0.454], ["N", 0.8333, 0.5, 0.454], ["N", 0.0, 0.8333, 0.454], ["N", 1.0, 0.3333, 0.454], ["Ga", 0.1667, 0.6667, 0.414], ["Ga", 0.3333, 1.0, 0.414], ["Ga", 0.1667, 0.1667, 0.414], ["Ga", 0.3333, 0.5, 0.414], ["Ga", 0.5, 0.8333, 0.414], ["Ga", 0.5, 0.3333, 0.414], ["Ga", 0.6667, 0.6667, 0.414], ["Ga", 0.8333, 1.0, 0.414], ["Ga", 0.6667, 0.1667, 0.414], ["Ga", 0.8333, 0.5, 0.414], ["Ga", 0.0, 0.8333, 0.414], ["Ga", 1.0, 0.3333, 0.414], ["N", 0.0, 0.5, 0.4009], ["N", 0.1667, 0.8333, 0.4009], ["N", 0.0, 0.0, 0.4009], ["N", 0.1667, 0.3333, 0.4009], ["N", 0.3333, 0.6667, 0.4009], ["N", 0.3333, 0.1667, 0.4009], ["N", 0.5, 0.5, 0.4009], ["N", 0.6667, 0.8333, 0.4009], ["N", 0.5, 0.0, 0.4009], ["N", 0.6667, 0.3333, 0.4009], ["N", 0.8333, 0.6667, 0.4009], ["N", 0.8333, 0.1667, 0.4009], ["Ga", 0.0, 0.5, 0.361], ["Ga", 0.1667, 0.8333, 0.361], ["Ga", 0.0, 0.0, 0.361], ["Ga", 0.1667, 0.3333, 0.361], ["Ga", 0.3333, 0.6667, 0.361], ["Ga", 0.3333, 0.1667, 0.361], ["Ga", 0.5, 0.5, 0.361], ["Ga", 0.6667, 0.8333, 0.361], ["Ga", 0.5, 0.0, 0.361], ["Ga", 0.6667, 0.3333, 0.361], ["Ga", 0.8333, 0.6667, 0.361], ["Ga", 0.8333, 0.1667, 0.361], ["N", 0.1667, 0.6667, 0.3479], ["N", 0.3333, 1.0, 0.3479], ["N", 0.1667, 0.1667, 0.3479], ["N", 0.3333, 0.5, 0.3479], ["N", 0.5, 0.8333, 0.3479], ["N", 0.5, 0.3333, 0.3479], ["N", 0.6667, 0.6667, 0.3479], ["N", 0.8333, 1.0, 0.3479], ["N", 0.6667, 0.1667, 0.3479], ["N", 0.8333, 0.5, 0.3479], ["N", 0.0, 0.8333, 0.3479], ["N", 1.0, 0.3333, 0.3479], ["H", 0.3333, 1.0, 0.3271], ["H", 0.1667, 0.1667, 0.3271], ["H", 0.3333, 0.5, 0.3271], ["H", 0.5, 0.8333, 0.3271], ["H", 0.6667, 0.6667, 0.3271], ["H", 0.6667, 0.1667, 0.3271], ["H", 0.8333, 0.5, 0.3271], ["H", 0.0, 0.8333, 0.3271], ["H", 1.0, 0.3333, 0.3271], ["Ga", 0.9997, 0.5051, 0.0019], ["Ga", 0.1635, 0.8341, 0.0003], ["Ga", 0.9982, 0.9998, 0.9984], ["Ga", 0.1667, 0.3355, 0.0017], ["Ga", 0.3309, 0.6635, 0.9994], ["Ga", 0.3348, 0.166, 0.9991], ["Ga", 0.4968, 0.4972, 0.9985], ["Ga", 0.6657, 0.8336, 0.9982], ["Ga", 0.4991, 0.9977, 0.0021], ["Ga", 0.6699, 0.3354, 0.9987], ["Ga", 0.8325, 0.6691, 0.9986], ["Ga", 0.8352, 0.1674, 0.9998], ["N", 0.168, 0.6701, 0.0137], ["N", 0.332, 0.0003, 0.0131], ["N", 0.1671, 0.1656, 0.0122], ["N", 0.3345, 0.5006, 0.0135], ["N", 0.4989, 0.8298, 0.0129], ["N", 0.5007, 0.3324, 0.012], ["N", 0.6638, 0.6658, 0.0116], ["N", 0.8327, 0.9997, 0.0124], ["N", 0.6681, 0.1672, 0.0129], ["N", 0.8306, 0.5027, 0.0131], ["N", 0.9974, 0.8347, 0.0128], ["N", 0.9984, 0.335, 0.0134], ["Ga", 0.1676, 0.6676, 0.0532], ["Ga", 0.3329, 0.0002, 0.0531], ["Ga", 0.1667, 0.1658, 0.0526], ["Ga", 0.3343, 0.5007, 0.0531], ["Ga", 0.5001, 0.8322, 0.0528], ["Ga", 0.5003, 0.3334, 0.0523], ["Ga", 0.6663, 0.6666, 0.0521], ["Ga", 0.8332, 0.9996, 0.0525], ["Ga", 0.6674, 0.1674, 0.0529], ["Ga", 0.8324, 0.5005, 0.0529], ["Ga", 0.9993, 0.8334, 0.0527], ["Ga", 0.9995, 0.3333, 0.0533], ["N", 0.0, 0.5, 0.0661], ["N", 0.1667, 0.8333, 0.0661], ["N", 0.0, 0.0, 0.0661], ["N", 0.1667, 0.3333, 0.0661], ["N", 0.3333, 0.6667, 0.0661], ["N", 0.3333, 0.1667, 0.0661], ["N", 0.5, 0.5, 0.0661], ["N", 0.6667, 0.8333, 0.0661], ["N", 0.5, 0.0, 0.0661], ["N", 0.6667, 0.3333, 0.0661], ["N", 0.8333, 0.6667, 0.0661], ["N", 0.8333, 0.1667, 0.0661], ["Ga", 0.0, 0.5, 0.1061], ["Ga", 0.1667, 0.8333, 0.1061], ["Ga", 0.0, 0.0, 0.1061], ["Ga", 0.1667, 0.3333, 0.1061], ["Ga", 0.3333, 0.6667, 0.1061], ["Ga", 0.3333, 0.1667, 0.1061], ["Ga", 0.5, 0.5, 0.1061], ["Ga", 0.6667, 0.8333, 0.1061], ["Ga", 0.5, 0.0, 0.1061], ["Ga", 0.6667, 0.3333, 0.1061], ["Ga", 0.8333, 0.6667, 0.1061], ["Ga", 0.8333, 0.1667, 0.1061], ["N", 0.1667, 0.6667, 0.1192], ["N", 0.3333, 1.0, 0.1192], ["N", 0.1667, 0.1667, 0.1192], ["N", 0.3333, 0.5, 0.1192], ["N", 0.5, 0.8333, 0.1192], ["N", 0.5, 0.3333, 0.1192], ["N", 0.6667, 0.6667, 0.1192], ["N", 0.8333, 1.0, 0.1192], ["N", 0.6667, 0.1667, 0.1192], ["N", 0.8333, 0.5, 0.1192], ["N", 0.0, 0.8333, 0.1192], ["N", 1.0, 0.3333, 0.1192], ["Ga", 0.1667, 0.6667, 0.1592], ["Ga", 0.3333, 1.0, 0.1592], ["Ga", 0.1667, 0.1667, 0.1592], ["Ga", 0.3333, 0.5, 0.1592], ["Ga", 0.5, 0.8333, 0.1592], ["Ga", 0.5, 0.3333, 0.1592], ["Ga", 0.6667, 0.6667, 0.1592], ["Ga", 0.8333, 1.0, 0.1592], ["Ga", 0.6667, 0.1667, 0.1592], ["Ga", 0.8333, 0.5, 0.1592], ["Ga", 0.0, 0.8333, 0.1592], ["Ga", 1.0, 0.3333, 0.1592], ["N", 0.0, 0.5, 0.1723], ["N", 0.1667, 0.8333, 0.1723], ["N", 0.0, 0.0, 0.1723], ["N", 0.1667, 0.3333, 0.1723], ["N", 0.3333, 0.6667, 0.1723], ["N", 0.3333, 0.1667, 0.1723], ["N", 0.5, 0.5, 0.1723], ["N", 0.6667, 0.8333, 0.1723], ["N", 0.5, 0.0, 0.1723], ["N", 0.6667, 0.3333, 0.1723], ["N", 0.8333, 0.6667, 0.1723], ["N", 0.8333, 0.1667, 0.1723], ["Ga", 0.0, 0.5, 0.2122], ["Ga", 0.1667, 0.8333, 0.2122], ["Ga", 0.0, 0.0, 0.2122], ["Ga", 0.1667, 0.3333, 0.2122], ["Ga", 0.3333, 0.6667, 0.2122], ["Ga", 0.3333, 0.1667, 0.2122], ["Ga", 0.5, 0.5, 0.2122], ["Ga", 0.6667, 0.8333, 0.2122], ["Ga", 0.5, 0.0, 0.2122], ["Ga", 0.6667, 0.3333, 0.2122], ["Ga", 0.8333, 0.6667, 0.2122], ["Ga", 0.8333, 0.1667, 0.2122], ["N", 0.1667, 0.6667, 0.2253], ["N", 0.3333, 1.0, 0.2253], ["N", 0.1667, 0.1667, 0.2253], ["N", 0.3333, 0.5, 0.2253], ["N", 0.5, 0.8333, 0.2253], ["N", 0.5, 0.3333, 0.2253], ["N", 0.6667, 0.6667, 0.2253], ["N", 0.8333, 1.0, 0.2253], ["N", 0.6667, 0.1667, 0.2253], ["N", 0.8333, 0.5, 0.2253], ["N", 0.0, 0.8333, 0.2253], ["N", 1.0, 0.3333, 0.2253], ["H", 0.3333, 1.0, 0.2462], ["H", 0.1667, 0.1667, 0.2462], ["H", 0.3333, 0.5, 0.2462], ["H", 0.5, 0.8333, 0.2462], ["H", 0.6667, 0.6667, 0.2462], ["H", 0.6667, 0.1667, 0.2462], ["H", 0.8333, 0.5, 0.2462], ["H", 0.0, 0.8333, 0.2462], ["H", 1.0, 0.3333, 0.2462], ["O", 0.9965, 0.5178, 0.9645], ["Hf", 0.9319, 0.9247, 0.8392], ["O", 0.0251, 0.5166, 0.7401], ["Zn", 0.7322, 0.3527, 0.8409], ["O", 0.8353, 0.6843, 0.9605], ["Zn", 0.2038, 0.6894, 0.6326], ["O", 0.0078, 0.1795, 0.6522], ["O", 0.0729, 0.9297, 0.9077], ["Zn", 0.817, 0.4821, 0.6311], ["O", 0.1579, 0.0003, 0.6561], ["O", 0.8917, 0.1591, 0.7543], ["Zn", 0.2625, 0.0826, 0.8443], ["O", 0.1748, 0.3453, 0.6117], ["Zn", 0.1771, 0.0173, 0.9414], ["O", 0.6585, 0.4976, 0.6546], ["Hf", 0.1666, 0.8271, 0.8832], ["O", 0.0011, 0.6563, 0.9045], ["Zn", 0.8323, 0.6403, 0.822], ["O", 0.1264, 0.1444, 0.8491], ["Zn", 0.3456, 0.5197, 0.626], ["O", 0.3417, 0.54, 0.7508], ["Zn", 0.2347, 0.6291, 0.7386], ["Zn", 0.3222, 0.823, 0.9495], ["Zn", 0.2646, 0.4159, 0.7816], ["Zn", 0.9947, 0.3353, 0.7364], ["O", 0.4042, 0.3783, 0.7959], ["O", 0.9989, 0.349, 0.8569], ["Zn", 0.3326, 0.1264, 0.6793], ["Hf", 0.6708, 0.6728, 0.6375], ["Zn", 0.322, 0.3312, 0.9448], ["Zn", 0.689, 0.011, 0.7425], ["O", 0.3898, 0.8571, 0.8224], ["O", 0.6901, 0.8323, 0.7533], ["O", 0.8703, 0.0068, 0.8731], ["O", 0.2041, 0.7612, 0.7616], ["O", 0.4981, 0.6647, 0.6531], ["O", 0.8382, 0.8226, 0.6591], ["Zn", 0.1503, 0.4979, 0.9461], ["O", 0.6112, 0.0856, 0.7142], ["Zn", 0.4813, 0.9612, 0.8936], ["O", 0.5814, 0.9782, 0.7777], ["Zn", 0.7095, 0.2592, 0.8933], ["Zn", 0.6725, 0.1627, 0.6318], ["O", 0.6784, 0.8274, 0.6101], ["O", 0.9951, 0.0009, 0.6095], ["O", 0.509, 0.0073, 0.6116], ["Zn", 0.8368, 0.1485, 0.8513], ["O", 0.389, 0.7452, 0.7125], ["O", 0.0323, 0.9297, 0.7531], ["O", 0.4884, 0.3278, 0.7277], ["Zn", 0.6637, 0.8688, 0.7975], ["O", 0.9745, 0.5959, 0.8111], ["O", 0.1405, 0.3623, 0.7122], ["O", 0.6179, 0.1112, 0.9178], ["Zn", 0.0985, 0.2149, 0.6865], ["O", 0.8369, 0.6152, 0.7534], ["O", 0.3264, 0.0112, 0.71], ["O", 0.1065, 0.3645, 0.8037], ["Zn", 0.0197, 0.1941, 0.9426], ["O", 0.7947, 0.4378, 0.8778], ["Zn", 0.4894, 0.1504, 0.7365], ["Zn", 0.8152, 0.9898, 0.6779], ["O", 0.8375, 0.6664, 0.6129], ["O", 0.8364, 0.3337, 0.6562], ["O", 0.858, 0.8098, 0.804], ["Zn", 0.9239, 0.5878, 0.7159], ["Zn", 0.9947, 0.6715, 0.9446], ["O", 0.3063, 0.8619, 0.9131], ["Zn", 0.5164, 0.1616, 0.9476], ["O", 0.1736, 0.2143, 0.9189], ["O", 0.6682, 0.3257, 0.6104], ["Zn", 0.0087, 0.8925, 0.684], ["Hf", 0.1761, 0.8945, 0.738], ["Zn", 0.3514, 0.6369, 0.6793], ["O", 0.8433, 0.1666, 0.9609], ["Zn", 0.5505, 0.3266, 0.7996], ["O", 0.5289, 0.8253, 0.8767], ["O", 0.8412, 0.035, 0.8177], ["O", 0.5092, 0.503, 0.6113], ["O", 0.1991, 0.6722, 0.8662], ["Hf", 0.3891, 0.7121, 0.8477], ["Zn", 0.0093, 0.8492, 0.6282], ["O", 0.2967, 0.2758, 0.6863], ["O", 0.494, 0.9878, 0.9642], ["O", 0.1701, 0.347, 0.9643], ["O", 0.3351, 0.1714, 0.6135], ["Zn", 0.5014, 0.5254, 0.825], ["O", 0.6532, 0.4673, 0.8265], ["Zn", 0.3729, 0.9075, 0.786], ["Zn", 0.8345, 0.0145, 0.6246], ["O", 0.3359, 0.0381, 0.7642], ["O", 0.8536, 0.1918, 0.6096], ["Zn", 0.514, 0.8482, 0.6339], ["Zn", 0.8959, 0.8561, 0.9351], ["O", 0.8042, 0.7363, 0.8576], ["O", 0.0051, 0.0115, 0.9601], ["O", 0.5135, 0.183, 0.6604], ["Zn", 0.9925, 0.603, 0.7732], ["Zn", 0.8511, 0.344, 0.9458], ["Zn", 0.0192, 0.4891, 0.886], ["O", 0.817, 0.2868, 0.8116], ["O", 0.4079, 0.1439, 0.8167], ["O", 0.354, 0.0086, 0.8701], ["Zn", 0.6035, 0.4728, 0.6928], ["O", 0.1846, 0.521, 0.655], ["O", 0.3389, 0.5077, 0.8469], ["O", 0.09, 0.8894, 0.8492], ["O", 0.0011, 0.3807, 0.9197], ["O", 0.1665, 0.8289, 0.6128], ["O", 0.3484, 0.6838, 0.6094], ["O", 0.0514, 0.7743, 0.7062], ["O", 0.3466, 0.1664, 0.9597], ["O", 0.6808, 0.3246, 0.9609], ["Hf", 0.3332, 0.3781, 0.7232], ["Zn", 0.5245, 0.6983, 0.734], ["Zn", 0.84, 0.7875, 0.7642], ["Zn", 0.6791, 0.4356, 0.7449], ["O", 0.6197, 0.2747, 0.7678], ["Zn", 0.676, 0.1653, 0.7884], ["Zn", 0.6374, 0.6523, 0.9455], ["O", 0.6615, 0.1557, 0.8573], ["Zn", 0.6665, 0.0041, 0.9474], ["O", 0.3587, 0.8457, 0.6577], ["Zn", 0.684, 0.2514, 0.686], ["Zn", 0.3069, 0.1777, 0.7817], ["O", 0.7487, 0.4299, 0.7062], ["O", 0.6933, 0.0033, 0.6535], ["Zn", 0.9331, 0.1976, 0.7947], ["Zn", 0.4821, 0.0422, 0.839], ["Zn", 0.0192, 0.0887, 0.7421], ["Zn", 0.7017, 0.8214, 0.8819], ["Zn", 0.1661, 0.337, 0.8442], ["O", 0.0021, 0.5058, 0.6122], ["Zn", 0.4382, 0.9279, 0.6939], ["Zn", 0.0733, 0.0943, 0.8892], ["O", 0.211, 0.2346, 0.7544], ["O", 0.3124, 0.6556, 0.9617], ["O", 0.4883, 0.4877, 0.9603], ["Zn", 0.8228, 0.628, 0.8881], ["O", 0.5428, 0.7174, 0.8206], ["O", 0.1578, 0.8404, 0.9622], ["O", 0.7402, 0.7247, 0.9113], ["Hf", 0.0105, 0.3541, 0.6372], ["Zn", 0.1579, 0.1531, 0.6302], ["O", 0.6709, 0.8392, 0.9599], ["Zn", 0.3413, 0.9932, 0.6333], ["O", 0.499, 0.5581, 0.7066], ["Zn", 0.0073, 0.4534, 0.8233], ["Zn", 0.5128, 0.3232, 0.6316], ["O", 0.961, 0.0286, 0.7029]]}, "structure_after_r2scan": {"lattice_angstrom": [[9.567, 5.524, 0.0], [-9.567, 5.524, 0.0], [0.0, 0.0, 48.949]], "sites_fractional": [["Ga", 0.002, 0.5022, 0.5742], ["Ga", 0.1693, 0.8327, 0.5742], ["Ga", 0.9998, 0.0005, 0.5719], ["Ga", 0.1687, 0.3356, 0.5735], ["Ga", 0.3367, 0.6707, 0.5723], ["Ga", 0.3339, 0.1669, 0.575], ["Ga", 0.5019, 0.4994, 0.5733], ["Ga", 0.6678, 0.8323, 0.5726], ["Ga", 0.5039, 0.0017, 0.5735], ["Ga", 0.6672, 0.332, 0.5731], ["Ga", 0.8349, 0.6663, 0.5745], ["Ga", 0.8374, 0.1723, 0.572], ["N", 0.1673, 0.6673, 0.5602], ["N", 0.3347, 0.001, 0.5611], ["N", 0.1689, 0.1684, 0.5606], ["N", 0.336, 0.5016, 0.5603], ["N", 0.5038, 0.8361, 0.5597], ["N", 0.4995, 0.3316, 0.5606], ["N", 0.6695, 0.6657, 0.5603], ["N", 0.8336, 0.0019, 0.5598], ["N", 0.6687, 0.1678, 0.5596], ["N", 0.8348, 0.5009, 0.5609], ["N", 0.0015, 0.8324, 0.5608], ["N", 0.0046, 0.3384, 0.5599], ["Ga", 0.1664, 0.6667, 0.5204], ["Ga", 0.3334, 0.0003, 0.5209], ["Ga", 0.1677, 0.1674, 0.5205], ["Ga", 0.3337, 0.5001, 0.5204], ["Ga", 0.5007, 0.8341, 0.5201], ["Ga", 0.4996, 0.3328, 0.5206], ["Ga", 0.6673, 0.6663, 0.5204], ["Ga", 0.8331, 0.0003, 0.52], ["Ga", 0.6666, 0.1666, 0.5201], ["Ga", 0.8337, 0.5003, 0.5207], ["Ga", 0.0001, 0.8326, 0.5206], ["Ga", 0.0011, 0.3346, 0.5202], ["N", 0.0, 0.5, 0.5071], ["N", 0.1667, 0.8333, 0.5071], ["N", 0.0, 0.0, 0.5071], ["N", 0.1667, 0.3333, 0.5071], ["N", 0.3333, 0.6667, 0.5071], ["N", 0.3333, 0.1667, 0.5071], ["N", 0.5, 0.5, 0.5071], ["N", 0.6667, 0.8333, 0.5071], ["N", 0.5, 0.0, 0.5071], ["N", 0.6667, 0.3333, 0.5071], ["N", 0.8333, 0.6667, 0.5071], ["N", 0.8333, 0.1667, 0.5071], ["Ga", 0.0, 0.5, 0.4671], ["Ga", 0.1667, 0.8333, 0.4671], ["Ga", 0.0, 0.0, 0.4671], ["Ga", 0.1667, 0.3333, 0.4671], ["Ga", 0.3333, 0.6667, 0.4671], ["Ga", 0.3333, 0.1667, 0.4671], ["Ga", 0.5, 0.5, 0.4671], ["Ga", 0.6667, 0.8333, 0.4671], ["Ga", 0.5, 0.0, 0.4671], ["Ga", 0.6667, 0.3333, 0.4671], ["Ga", 0.8333, 0.6667, 0.4671], ["Ga", 0.8333, 0.1667, 0.4671], ["N", 0.1667, 0.6667, 0.454], ["N", 0.3333, 1.0, 0.454], ["N", 0.1667, 0.1667, 0.454], ["N", 0.3333, 0.5, 0.454], ["N", 0.5, 0.8333, 0.454], ["N", 0.5, 0.3333, 0.454], ["N", 0.6667, 0.6667, 0.454], ["N", 0.8333, 1.0, 0.454], ["N", 0.6667, 0.1667, 0.454], ["N", 0.8333, 0.5, 0.454], ["N", 0.0, 0.8333, 0.454], ["N", 1.0, 0.3333, 0.454], ["Ga", 0.1667, 0.6667, 0.414], ["Ga", 0.3333, 1.0, 0.414], ["Ga", 0.1667, 0.1667, 0.414], ["Ga", 0.3333, 0.5, 0.414], ["Ga", 0.5, 0.8333, 0.414], ["Ga", 0.5, 0.3333, 0.414], ["Ga", 0.6667, 0.6667, 0.414], ["Ga", 0.8333, 1.0, 0.414], ["Ga", 0.6667, 0.1667, 0.414], ["Ga", 0.8333, 0.5, 0.414], ["Ga", 0.0, 0.8333, 0.414], ["Ga", 1.0, 0.3333, 0.414], ["N", 0.0, 0.5, 0.4009], ["N", 0.1667, 0.8333, 0.4009], ["N", 0.0, 0.0, 0.4009], ["N", 0.1667, 0.3333, 0.4009], ["N", 0.3333, 0.6667, 0.4009], ["N", 0.3333, 0.1667, 0.4009], ["N", 0.5, 0.5, 0.4009], ["N", 0.6667, 0.8333, 0.4009], ["N", 0.5, 0.0, 0.4009], ["N", 0.6667, 0.3333, 0.4009], ["N", 0.8333, 0.6667, 0.4009], ["N", 0.8333, 0.1667, 0.4009], ["Ga", 0.0, 0.5, 0.361], ["Ga", 0.1667, 0.8333, 0.361], ["Ga", 0.0, 0.0, 0.361], ["Ga", 0.1667, 0.3333, 0.361], ["Ga", 0.3333, 0.6667, 0.361], ["Ga", 0.3333, 0.1667, 0.361], ["Ga", 0.5, 0.5, 0.361], ["Ga", 0.6667, 0.8333, 0.361], ["Ga", 0.5, 0.0, 0.361], ["Ga", 0.6667, 0.3333, 0.361], ["Ga", 0.8333, 0.6667, 0.361], ["Ga", 0.8333, 0.1667, 0.361], ["N", 0.1667, 0.6667, 0.3479], ["N", 0.3333, 1.0, 0.3479], ["N", 0.1667, 0.1667, 0.3479], ["N", 0.3333, 0.5, 0.3479], ["N", 0.5, 0.8333, 0.3479], ["N", 0.5, 0.3333, 0.3479], ["N", 0.6667, 0.6667, 0.3479], ["N", 0.8333, 1.0, 0.3479], ["N", 0.6667, 0.1667, 0.3479], ["N", 0.8333, 0.5, 0.3479], ["N", 0.0, 0.8333, 0.3479], ["N", 1.0, 0.3333, 0.3479], ["H", 0.3333, 1.0, 0.3271], ["H", 0.1667, 0.1667, 0.3271], ["H", 0.3333, 0.5, 0.3271], ["H", 0.5, 0.8333, 0.3271], ["H", 0.6667, 0.6667, 0.3271], ["H", 0.6667, 0.1667, 0.3271], ["H", 0.8333, 0.5, 0.3271], ["H", 0.0, 0.8333, 0.3271], ["H", 1.0, 0.3333, 0.3271], ["Ga", 0.9989, 0.5041, 0.002], ["Ga", 0.1624, 0.8333, 0.0003], ["Ga", 0.9966, 0.9985, 0.9984], ["Ga", 0.1656, 0.3342, 0.0016], ["Ga", 0.3302, 0.6627, 0.9995], ["Ga", 0.3337, 0.1647, 0.9992], ["Ga", 0.4953, 0.4956, 0.9986], ["Ga", 0.6647, 0.8323, 0.9984], ["Ga", 0.4976, 0.9961, 0.0024], ["Ga", 0.6689, 0.3342, 0.9987], ["Ga", 0.8315, 0.6681, 0.9988], ["Ga", 0.8338, 0.1658, 0.9999], ["N", 0.1672, 0.6694, 0.0137], ["N", 0.3308, 0.9992, 0.0133], ["N", 0.1661, 0.1645, 0.0122], ["N", 0.3334, 0.4995, 0.0135], ["N", 0.4982, 0.8285, 0.0131], ["N", 0.5, 0.3313, 0.012], ["N", 0.6627, 0.6644, 0.0117], ["N", 0.8317, 0.9986, 0.0125], ["N", 0.6671, 0.1662, 0.013], ["N", 0.8298, 0.5016, 0.0131], ["N", 0.9965, 0.8339, 0.0129], ["N", 0.9975, 0.3339, 0.0134], ["Ga", 0.1675, 0.6676, 0.0532], ["Ga", 0.3325, 0.0, 0.0531], ["Ga", 0.1665, 0.1657, 0.0525], ["Ga", 0.3341, 0.5006, 0.053], ["Ga", 0.5, 0.8319, 0.0529], ["Ga", 0.5002, 0.3333, 0.0523], ["Ga", 0.6661, 0.6664, 0.0521], ["Ga", 0.8331, 0.9995, 0.0525], ["Ga", 0.6674, 0.1674, 0.0529], ["Ga", 0.8322, 0.5004, 0.0529], ["Ga", 0.9992, 0.8334, 0.0527], ["Ga", 0.9994, 0.3332, 0.0532], ["N", 0.0, 0.5, 0.0661], ["N", 0.1667, 0.8333, 0.0661], ["N", 0.0, 0.0, 0.0661], ["N", 0.1667, 0.3333, 0.0661], ["N", 0.3333, 0.6667, 0.0661], ["N", 0.3333, 0.1667, 0.0661], ["N", 0.5, 0.5, 0.0661], ["N", 0.6667, 0.8333, 0.0661], ["N", 0.5, 0.0, 0.0661], ["N", 0.6667, 0.3333, 0.0661], ["N", 0.8333, 0.6667, 0.0661], ["N", 0.8333, 0.1667, 0.0661], ["Ga", 0.0, 0.5, 0.1061], ["Ga", 0.1667, 0.8333, 0.1061], ["Ga", 0.0, 0.0, 0.1061], ["Ga", 0.1667, 0.3333, 0.1061], ["Ga", 0.3333, 0.6667, 0.1061], ["Ga", 0.3333, 0.1667, 0.1061], ["Ga", 0.5, 0.5, 0.1061], ["Ga", 0.6667, 0.8333, 0.1061], ["Ga", 0.5, 0.0, 0.1061], ["Ga", 0.6667, 0.3333, 0.1061], ["Ga", 0.8333, 0.6667, 0.1061], ["Ga", 0.8333, 0.1667, 0.1061], ["N", 0.1667, 0.6667, 0.1192], ["N", 0.3333, 1.0, 0.1192], ["N", 0.1667, 0.1667, 0.1192], ["N", 0.3333, 0.5, 0.1192], ["N", 0.5, 0.8333, 0.1192], ["N", 0.5, 0.3333, 0.1192], ["N", 0.6667, 0.6667, 0.1192], ["N", 0.8333, 1.0, 0.1192], ["N", 0.6667, 0.1667, 0.1192], ["N", 0.8333, 0.5, 0.1192], ["N", 0.0, 0.8333, 0.1192], ["N", 1.0, 0.3333, 0.1192], ["Ga", 0.1667, 0.6667, 0.1592], ["Ga", 0.3333, 1.0, 0.1592], ["Ga", 0.1667, 0.1667, 0.1592], ["Ga", 0.3333, 0.5, 0.1592], ["Ga", 0.5, 0.8333, 0.1592], ["Ga", 0.5, 0.3333, 0.1592], ["Ga", 0.6667, 0.6667, 0.1592], ["Ga", 0.8333, 1.0, 0.1592], ["Ga", 0.6667, 0.1667, 0.1592], ["Ga", 0.8333, 0.5, 0.1592], ["Ga", 0.0, 0.8333, 0.1592], ["Ga", 1.0, 0.3333, 0.1592], ["N", 0.0, 0.5, 0.1723], ["N", 0.1667, 0.8333, 0.1723], ["N", 0.0, 0.0, 0.1723], ["N", 0.1667, 0.3333, 0.1723], ["N", 0.3333, 0.6667, 0.1723], ["N", 0.3333, 0.1667, 0.1723], ["N", 0.5, 0.5, 0.1723], ["N", 0.6667, 0.8333, 0.1723], ["N", 0.5, 0.0, 0.1723], ["N", 0.6667, 0.3333, 0.1723], ["N", 0.8333, 0.6667, 0.1723], ["N", 0.8333, 0.1667, 0.1723], ["Ga", 0.0, 0.5, 0.2122], ["Ga", 0.1667, 0.8333, 0.2122], ["Ga", 0.0, 0.0, 0.2122], ["Ga", 0.1667, 0.3333, 0.2122], ["Ga", 0.3333, 0.6667, 0.2122], ["Ga", 0.3333, 0.1667, 0.2122], ["Ga", 0.5, 0.5, 0.2122], ["Ga", 0.6667, 0.8333, 0.2122], ["Ga", 0.5, 0.0, 0.2122], ["Ga", 0.6667, 0.3333, 0.2122], ["Ga", 0.8333, 0.6667, 0.2122], ["Ga", 0.8333, 0.1667, 0.2122], ["N", 0.1667, 0.6667, 0.2253], ["N", 0.3333, 1.0, 0.2253], ["N", 0.1667, 0.1667, 0.2253], ["N", 0.3333, 0.5, 0.2253], ["N", 0.5, 0.8333, 0.2253], ["N", 0.5, 0.3333, 0.2253], ["N", 0.6667, 0.6667, 0.2253], ["N", 0.8333, 1.0, 0.2253], ["N", 0.6667, 0.1667, 0.2253], ["N", 0.8333, 0.5, 0.2253], ["N", 0.0, 0.8333, 0.2253], ["N", 1.0, 0.3333, 0.2253], ["H", 0.3333, 1.0, 0.2462], ["H", 0.1667, 0.1667, 0.2462], ["H", 0.3333, 0.5, 0.2462], ["H", 0.5, 0.8333, 0.2462], ["H", 0.6667, 0.6667, 0.2462], ["H", 0.6667, 0.1667, 0.2462], ["H", 0.8333, 0.5, 0.2462], ["H", 0.0, 0.8333, 0.2462], ["H", 1.0, 0.3333, 0.2462], ["O", 0.9947, 0.5148, 0.9645], ["Hf", 0.9171, 0.9094, 0.8396], ["O", 0.0061, 0.5011, 0.7401], ["Zn", 0.716, 0.3369, 0.842], ["O", 0.8325, 0.6811, 0.9608], ["Zn", 0.2064, 0.6901, 0.6339], ["O", 0.0021, 0.1753, 0.6519], ["O", 0.0652, 0.9203, 0.9084], ["Zn", 0.8129, 0.4788, 0.6319], ["O", 0.138, 0.9888, 0.6567], ["O", 0.8713, 0.1431, 0.7554], ["Zn", 0.2482, 0.0688, 0.8439], ["O", 0.171, 0.3419, 0.6118], ["Zn", 0.1726, 0.0169, 0.9414], ["O", 0.6496, 0.4924, 0.655], ["Hf", 0.1561, 0.8173, 0.8837], ["O", 0.9907, 0.6464, 0.9048], ["Zn", 0.8138, 0.6234, 0.822], ["O", 0.1118, 0.1304, 0.849], ["Zn", 0.3411, 0.5166, 0.626], ["O", 0.323, 0.5241, 0.7511], ["Zn", 0.2151, 0.6125, 0.738], ["Zn", 0.3184, 0.821, 0.9494], ["Zn", 0.247, 0.3995, 0.7822], ["Zn", 0.9714, 0.3183, 0.737], ["O", 0.3904, 0.3654, 0.796], ["O", 0.9819, 0.3333, 0.8575], ["Zn", 0.3144, 0.1093, 0.6791], ["Hf", 0.666, 0.6693, 0.6376], ["Zn", 0.3187, 0.3262, 0.9447], ["Zn", 0.6704, 0.9953, 0.7425], ["O", 0.373, 0.8417, 0.8226], ["O", 0.6722, 0.8163, 0.7533], ["O", 0.8586, 0.994, 0.8737], ["O", 0.1856, 0.7449, 0.7618], ["O", 0.4954, 0.6641, 0.6531], ["O", 0.8195, 0.8141, 0.6614], ["Zn", 0.149, 0.4957, 0.9462], ["O", 0.5957, 0.0728, 0.7141], ["Zn", 0.4749, 0.9548, 0.8927], ["O", 0.565, 0.9637, 0.7779], ["Zn", 0.7008, 0.2488, 0.894], ["Zn", 0.6752, 0.1619, 0.631], ["O", 0.6778, 0.8249, 0.6103], ["O", 0.9911, 0.9965, 0.6096], ["O", 0.5117, 0.0073, 0.6112], ["Zn", 0.8193, 0.1313, 0.8517], ["O", 0.3735, 0.7307, 0.7127], ["O", 0.0176, 0.917, 0.7536], ["O", 0.4708, 0.317, 0.7287], ["Zn", 0.6459, 0.8558, 0.7978], ["O", 0.9545, 0.5761, 0.8113], ["O", 0.1184, 0.3424, 0.7134], ["O", 0.6103, 0.1007, 0.9182], ["Zn", 0.0783, 0.1965, 0.6872], ["O", 0.8197, 0.6014, 0.7539], ["O", 0.3099, 0.9967, 0.7102], ["O", 0.089, 0.3487, 0.8044], ["Zn", 0.0161, 0.1919, 0.9423], ["O", 0.7808, 0.4252, 0.8784], ["Zn", 0.4744, 0.1374, 0.7363], ["Zn", 0.7942, 0.9724, 0.6789], ["O", 0.8374, 0.6652, 0.6137], ["O", 0.8305, 0.329, 0.6565], ["O", 0.8469, 0.7956, 0.8043], ["Zn", 0.9044, 0.5738, 0.7165], ["Zn", 0.9918, 0.668, 0.9446], ["O", 0.2998, 0.8513, 0.9127], ["Zn", 0.514, 0.157, 0.9478], ["O", 0.1695, 0.204, 0.919], ["O", 0.6646, 0.3236, 0.6107], ["Zn", 0.9907, 0.8793, 0.6846], ["Hf", 0.1603, 0.8804, 0.7384], ["Zn", 0.3536, 0.6097, 0.6816], ["O", 0.8395, 0.1632, 0.9611], ["Zn", 0.537, 0.3145, 0.8002], ["O", 0.5164, 0.8118, 0.8766], ["O", 0.8227, 0.0168, 0.8182], ["O", 0.504, 0.498, 0.6113], ["O", 0.1852, 0.6581, 0.8667], ["Hf", 0.3756, 0.6985, 0.8479], ["Zn", 0.0126, 0.847, 0.6276], ["O", 0.2774, 0.2579, 0.6875], ["O", 0.4903, 0.9837, 0.9647], ["O", 0.1679, 0.3432, 0.9642], ["O", 0.3292, 0.1658, 0.6138], ["Zn", 0.4844, 0.5106, 0.8253], ["O", 0.636, 0.4517, 0.8278], ["Zn", 0.3563, 0.8905, 0.7858], ["Zn", 0.8329, 0.0128, 0.6255], ["O", 0.3218, 0.0233, 0.7641], ["O", 0.8526, 0.1898, 0.6096], ["Zn", 0.5097, 0.8461, 0.6346], ["Zn", 0.8912, 0.85, 0.935], ["O", 0.7892, 0.7223, 0.8579], ["O", 0.0004, 0.008, 0.9601], ["O", 0.4995, 0.1797, 0.6608], ["Zn", 0.9776, 0.591, 0.7734], ["Zn", 0.8496, 0.3413, 0.9458], ["Zn", 0.0154, 0.4811, 0.886], ["O", 0.7967, 0.2662, 0.8131], ["O", 0.3944, 0.1301, 0.8167], ["O", 0.3412, 0.9994, 0.8702], ["Zn", 0.5799, 0.4531, 0.6925], ["O", 0.185, 0.5157, 0.6557], ["O", 0.3231, 0.4937, 0.8477], ["O", 0.0764, 0.8757, 0.8499], ["O", 0.0001, 0.3751, 0.92], ["O", 0.1694, 0.8286, 0.6126], ["O", 0.3466, 0.6819, 0.6096], ["O", 0.0337, 0.7606, 0.7066], ["O", 0.3445, 0.1633, 0.9598], ["O", 0.6786, 0.3211, 0.9609], ["Hf", 0.3106, 0.3593, 0.7243], ["Zn", 0.505, 0.6816, 0.735], ["Zn", 0.8245, 0.7752, 0.7645], ["Zn", 0.6613, 0.4232, 0.7453], ["O", 0.6037, 0.2622, 0.7682], ["Zn", 0.66, 0.1523, 0.7882], ["Zn", 0.6329, 0.6479, 0.9458], ["O", 0.6442, 0.1375, 0.8589], ["Zn", 0.6623, 0.9993, 0.9475], ["O", 0.3539, 0.8514, 0.6568], ["Zn", 0.6705, 0.2398, 0.6856], ["Zn", 0.2947, 0.1637, 0.7817], ["O", 0.7286, 0.4158, 0.7065], ["O", 0.6868, 0.0014, 0.6536], ["Zn", 0.9168, 0.1804, 0.7956], ["Zn", 0.4677, 0.0279, 0.8389], ["Zn", 0.0005, 0.0746, 0.743], ["Zn", 0.6889, 0.8076, 0.882], ["Zn", 0.1493, 0.3229, 0.8447], ["O", 0.9996, 0.502, 0.6126], ["Zn", 0.4199, 0.9113, 0.6942], ["Zn", 0.0646, 0.0833, 0.8891], ["O", 0.1925, 0.2186, 0.7557], ["O", 0.3103, 0.6538, 0.9619], ["O", 0.484, 0.4834, 0.9605], ["Zn", 0.8112, 0.6158, 0.8885], ["O", 0.526, 0.7025, 0.8205], ["O", 0.1547, 0.8387, 0.9623], ["O", 0.7327, 0.7166, 0.9117], ["Hf", 0.0086, 0.3526, 0.6378], ["Zn", 0.1517, 0.1489, 0.6306], ["O", 0.6683, 0.8358, 0.9602], ["Zn", 0.347, 0.9973, 0.6322], ["O", 0.4714, 0.5409, 0.7055], ["Zn", 0.9879, 0.4354, 0.8237], ["Zn", 0.5075, 0.3205, 0.6318], ["O", 0.9398, 0.0143, 0.7041]]}, "definitions": "The barrier for holes is the channel's valence edge less the insulator's, and that for electrons is the insulator's conduction edge less the channel's. By our own rule, the glass's valence edge passes over one filled level for every 20 anions, which in oxides usually puts it 0.2 to 0.7 eV under the highest, and with nitrogen can put it further. Its conduction edge passes over up to as many empty levels that are spread over fewer than ten atoms.", "run_times": ["r²SCAN and HSE06 on the channel's crystal (4 atoms): 11 s on 16 vCPUs (Intel Xeon).", "melt, quench and vibrations of the glass with PET-MAD, 6 runs (134 atoms): 1,139 to 3,505 s each on 4 vCPUs (AMD EPYC, Intel Xeon).", "r²SCAN relaxation of the glass in the DFT code, 6 runs (134 atoms): 157 to 312 s each on 16 vCPUs (AMD EPYC, Intel Xeon).", "levels of the glass in the DFT code, once with HSE06 and twice with dielectric-dependent PBE0, 6 runs (134 atoms): 590 to 1,061 s each on 16 vCPUs (AMD EPYC, Intel Xeon).", "melt and quench of the insulator on the channel with PET-MAD, 10 runs (318 atoms): 1,080 to 5,037 s each on 16 vCPUs (AMD EPYC, Intel Xeon).", "r²SCAN relaxation of the stack in the DFT code, 10 runs (408 atoms): 407 to 1,133 s each on 16 vCPUs (AMD EPYC, Intel Xeon)."]}